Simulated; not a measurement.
{"material": "amorphous B₅₈Ge₁₈Si₁₈Zn₆ oxide", "nominal_atomic_percent": {"B": 21.89, "Ge": 6.79, "O": 62.26, "Si": 6.79, "Zn": 2.26}, "how_its_cells_were_made": "The learned potential PET-MAD-S 1.6 cooled 6 melts of about 100 atoms (starting temperature 2900 to 3400 K) at 81 to 93 K/ps, with its pressure corrected to DFT's, to 45% of their starting temperature, and then to 300 K in a few ps. VASP, in r²SCAN+rVV10 without spin, then relaxed each glass's atoms and volume at 0 K. Springs kept the hot anions from pairing. So fast a quench leaves more disorder than a real glass has, and the composition may really crystallise or unmix.", "cells": 6, "density": {"method": "The volume that VASP's r²SCAN+rVV10 gave after the learned potential's quench.", "known_error": "It was 4% from the measured density (root mean square) in 45 oxide glasses and dense films.", "caution": "Some of these results are doubtful; see the notes after them.", "g_per_cm3": 2.45, "notes_on_the_results": {"caution": ["In cells 4 and 5, 9.3 to 15% of the volume lies over 2.2 Å from any atom, where another cell of this glass has 2%. Such holes can put the density, the conductivity and the dielectric constants far under a dense film's."]}}, "thermal_conductivity": {"method": "Calculated by the harmonic theory of Allen and Feldman, in r²SCAN+rVV10 without spin, by our plane-wave PAW DFT code. That relaxed each cell's atoms again at its volume, to 0.003 eV/Å, and found its force constants by perturbation theory, at 500 eV and Γ. They were interpolated to 4×4×4 wavevectors, with the long-ranged forces of the Born charges. A mode's diffusivity sums its couplings to the others by the heat flux, and we gave that sum's delta function a Gaussian's standard deviation of 1.7 to 1.8 meV, which is four spacings of the lower half of the modes. The modes have Bose–Einstein statistics, and the structure is frozen at every temperature. Anharmonicity, the long free paths of sound waves, any electrons' heat and a film's interfaces are left out.", "known_error": "It usually reads low, and it failed its check on films. For about 55 bulk oxide glasses at room temperature, it gave a median 0.8 of the measured value, and 0.65 to 1.1 for eight in ten. About a quarter of those were measured as diffusivities, which we multiplied by our own heat capacities. For 19 oxide and nitride films the median was 0.8 too, but that range was 0.5 to 1.6, and it predicted the changes between one laboratory's films no better than assuming none. In–Zn and In–Ga–Zn oxides read 0.45 to 0.75, and no oxide of Hf or Zr could be checked. Other temperatures are nearly unchecked, and the cold values can be much lower still, as Si₃N₄'s was at 100 K.", "numerical_tests": "In tests on three to fourteen oxide cells each, other k-points, a higher cutoff or HSE06 moved the value at 300 K by under 2%. Twice the atoms moved Al₂O₃'s by 2%, and SiO₂'s by −1 ± 8%. VASP's force constants, with our own sum, agreed within 3% in two cells.", "cautions": ["Some of these results are doubtful; see the notes after them."], "at_300_k_w_per_m_k": 0.495, "its_standard_error_over_the_cells": 0.02, "by_cell_at_300_k_w_per_m_k": {"1": 0.485, "2": 0.561, "3": 0.569, "4": 0.409, "5": 0.464, "6": 0.48}, "thermal_diffusivity_at_300_k_mm2_per_s": 0.291, "by_temperature_w_per_m_k": {"100 K": 0.291, "150 K": 0.369, "200 K": 0.422, "250 K": 0.462, "300 K": 0.495, "400 K": 0.546, "500 K": 0.585, "600 K": 0.613}, "notes_on_the_results": {"cautions": ["In cell 3, some interpolated modes away from Γ are imaginary, and are left out."]}}, "minimum_thermal_conductivity": {"method": "Cahill and Pohl's formula, for comparison, with the speeds of sound from Voigt's averages of VASP's r²SCAN+rVV10 elastic constants. For those a learned potential proposed how the ions follow a strain.", "known_error": "For about 75 oxides and nitrides, the value at 300 K was a median 1.0 times the measured one, and 0.7 to 1.6 for eight in ten. Such cells' Young's moduli average about a fifth under the measured ones, so the speeds are probably a tenth low.", "longitudinal_and_transverse_speeds_km_per_s": [4.0, 2.33], "at_300_k_w_per_m_k": 0.78, "at_high_temperature_w_per_m_k": 0.83}, "thermodynamics": {"method": "Our harmonic sums over the same r²SCAN+rVV10 modes of our DFT code, at constant volume.", "known_error": "They weren't checked against measurements. They leave out anharmonicity, expansion, the glass transition and the configurational entropy.", "heat_capacity_j_per_g_k": {"100 K": 0.286, "150 K": 0.411, "200 K": 0.518, "250 K": 0.611, "300 K": 0.692, "400 K": 0.82, "500 K": 0.912, "600 K": 0.979}, "vibrational_entropy_at_300_k_j_per_k_and_mole_of_atoms": 15.4, "zero_point_energy_mev_per_atom": 112.0}, "vibrations": {"method": "Our sums over the same harmonic r²SCAN+rVV10 modes and Allen–Feldman diffusivities of our DFT code, with the cells pooled. A participation ratio is 1 where all atoms share a mode's energy equally.", "known_error": "They weren't checked against measurements. In four cells of various glasses, VASP's wavenumbers agreed within about 5 cm⁻¹ (root mean square). So small a cell describes the lowest band poorly, and overstates a localised mode's participation ratio.", "columns": ["per cent of the modes", "their mean diffusivity in mm²/s", "per cent of the conductivity at 300 K", "their mean participation ratio at Γ", "per cent of the infrared intensity at Γ, by the Born charges of every cell"], "by_wavenumber_per_cm": {"0 to 100": [9.3, 0.546, 30.1, 0.36, 0.1], "100 to 200": [12.8, 0.383, 28.4, 0.37, 0.6], "200 to 300": [10.4, 0.302, 16.8, 0.34, 1.7], "300 to 400": [8.2, 0.209, 8.2, 0.33, 1.9], "400 to 500": [7.2, 0.16, 4.8, 0.29, 2.5], "500 to 600": [6.8, 0.144, 3.4, 0.28, 2.8], "600 to 700": [9.7, 0.123, 3.3, 0.22, 4.5], "700 to 800": [6.1, 0.112, 1.6, 0.21, 4.0], "800 to 900": [4.4, 0.094, 0.7, 0.15, 4.2], "900 to 1000": [4.0, 0.126, 0.7, 0.14, 6.0], "1000 to 1100": [4.3, 0.127, 0.5, 0.13, 8.9], "1100 to 1200": [2.6, 0.08, 0.2, 0.12, 6.7], "1200 to 1300": [3.2, 0.139, 0.2, 0.12, 18.9], "1300 to 1400": [5.4, 0.295, 0.6, 0.17, 25.3], "1400 to 1500": [4.5, 0.324, 0.4, 0.16, 10.0], "1500 to 1600": [0.9, 0.25, 0.1, 0.11, 1.9], "1600 to 1700": [0.1, 0.0, 0.0, 0.03, 0.0]}}, "dielectric_response": {"method": "Perturbation theory in r²SCAN+rVV10 by our DFT code, on a shifted 2×2×2 mesh, with the ions' part from the harmonic modes at Γ. One soft mode can dominate that part in a cell, so these are medians over every cell.", "known_error": "These weren't themselves checked against measurements. In 356 oxide cells both constants were a median 2% above those of a method in VASP, whose static constant erred by about 25% against measured oxides. That one was 1.6 to 1.8 times too high for five of nine films with much La or Zr, and only 0.4 to 0.6 of the four highest measured constants, those of Nb₂O₅, SrTa₂O₆, LaLuO₃ and a bismuth borate.", "electronic_dielectric_constant": 2.29, "static_dielectric_constant": 4.29, "mean_born_charges_e": {"B": 2.21, "Ge": 3.22, "O": -1.56, "Si": 3.25, "Zn": 1.89}}, "run_times": ["r²SCAN+rVV10 relaxation, perturbation theory with a field and Allen–Feldman sums in our DFT code, 6 runs (98 to 101 atoms): 415 to 1,063 s each on 16 vCPUs (AMD EPYC)."]}